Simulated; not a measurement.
{"formula": "HfTiN2", "space_group": "I4_1/amd", "property": "vacancy", "of": {"defect": "Hf vacancy", "charge": 0}, "method": {"name": "r²SCAN supercell, relaxed in a fixed cell", "program": "dft", "known_error": "In 25 pure metals the vacancy's energy was 0.3 eV from the measured one on average and up to 1.1 eV off; no alloy or metallic compound was checked, and of magnetic compounds only two oxides, whose O vacancies were 0.3 and 0.9 eV too high."}, "notes": ["It is in a supercell of 80 atoms that repeats every 9.8 Å.", "In the compound the chemical potential of Hf is at most its element's, and wherever it is lower, the vacancy costs less by as much.", "The values leave out spin–orbit coupling."], "caution": "Some of these results are doubtful; see the notes after them.", "structure": {"origin_choice": 2, "cell": {"a": 4.407, "c": 8.779}, "sites": [["Hf", "4a", 0, 0.75, 0.125], ["Ti", "4b", 0, 0.25, 0.375], ["N", "8e", 0, 0.25, 0.1267]], "relaxed_in": "r²SCAN", "starting_structure": "a calculated one from the Alexandria database"}, "values": {"formation_energy_with_its_atom_put_in_its_element_eV": 2.33, "the_same_with_no_atom_moved_eV": 3.7, "element_as": "hcp Hf (space group P6_3/mmc)", "change_of_net_moment_muB": 0.0}, "ground_state": {"method": "r²SCAN", "program": "dft", "energy_above_hull_meV_per_atom": 39, "magnetic_order": "none"}, "notes_on_the_results": {"notes": ["The energy with no atom moved is rough, since it adds the gain by relaxing as found on the relaxation's coarser k-points.", "Relaxing moves the nearest atoms: 6 N by 0.06 Å outwards on average.", "The final run's finer k-points lowered the vacancy's energy by 0.12 eV, which is included. A learned potential (PET-OMat) gave DFT its first guess, and found no other low minimum by pushing the atoms around this vacancy."]}, "run_times": {"this_property": ["The learned potential PET-OMat, relaxations of a supercell with a vacancy (79 atoms, 1 defect position): 22 s on 16 vCPUs (Intel Xeon).", "r²SCAN relaxation in a fixed cell, 2 runs (3×3×3 k-mesh): 1.7 min (80 atoms, 5 steps) and 1.9 min (79 atoms, 4 steps) on 16 vCPUs (AMD EPYC).", "r²SCAN single point, 5 runs: from 32 s (8 atoms, 1,800 k-points) to 6.1 min (79 atoms, 180 k-points) on 16 vCPUs (AMD EPYC), summing to 13 min.", "r²SCAN single point (8 atoms, 270 k-points): 14 s on 4 vCPUs (AMD EPYC).", "Together these used 4.6 vCPU-hours.", "Its runs, timed or not, include those on the perfect crystal, but not any shared ones behind its element's energy."]}}